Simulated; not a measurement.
{"formula": "SrGa2S4", "space_group": "Cccm", "property": "electric field gradients and quadrupole couplings", "method": {"name": "r²SCAN", "program": "dft", "known_error": "In our tests on 74 crystals, 83 quadrupole couplings of various elements lay typically 10% from the measured ones, and within 25% four times in five, though small ones can be far off."}, "notes": ["The gradients are for atoms at rest. Vzz is the tensor's principal value of largest size. A coupling is the size of eQVzz/h, for the isotope's tabulated quadrupole moment Q (Stone, IAEA, INDC(NDS)-0833, 2021). A site's number counts its element's sites in the structure's order.", "The remaining notes are on the crystal's structure and ground state.", "A real form can lie above another if it is made at high pressure or temperature. DFT can also misrank two forms, as r²SCAN puts rutile above anatase, and hcp Co above bcc.", "The gap in r²SCAN is typically 20 to 30% too narrow, by our tests."], "caution": "The crystal's structure or ground state is in some doubt; see the notes after the results.", "structure": {"cell": {"a": 6.023, "b": 10.508, "c": 10.562}, "sites": [["Sr", "4a", 0, 0, 0.25], ["Ga", "8l", 0.0012, 0.2629, 0], ["S", "8k", 0.25, 0.25, 0.1636], ["S", "8l", 0.2318, 0.9133, 0]], "relaxed_in": "r²SCAN", "starting_structure": "a calculated one from the Materials Project"}, "values": {"sites": {"Sr": {"Vzz_1e21_V_per_m2": 3.14, "asymmetry": 0.44, "isotope": "87Sr", "quadrupole_coupling_size_MHz": 23.2, "highest_NQR_line_MHz": 3.8}, "Ga": {"Vzz_1e21_V_per_m2": -3.34, "asymmetry": 0.38, "Vzz_axis": "at 25° to its shortest bond (to S)", "isotope": "69Ga", "quadrupole_coupling_size_MHz": 13.8, "highest_NQR_line_MHz": 7.07}, "S1": {"Vzz_1e21_V_per_m2": -9.0, "asymmetry": 0.55, "isotope": "33S", "quadrupole_coupling_size_MHz": 15.1, "highest_NQR_line_MHz": 7.93}, "S2": {"Vzz_1e21_V_per_m2": -8.98, "asymmetry": 0.64, "isotope": "33S", "quadrupole_coupling_size_MHz": 15.1, "highest_NQR_line_MHz": 8.03}}}, "ground_state": {"method": "r²SCAN", "program": "dft", "energy_above_hull_meV_per_atom": 14, "magnetic_order": "none"}, "notes_on_the_results": {"notes": ["By Löwdin's projections, Ga's p orbital along the axis of Vzz holds 0.55 electrons, and the two across it 0.55 each on average. These counts move charge from anions to cations, so they compare only between sites with like neighbours, and to about 0.03 electron. In our tests an imbalance of under 0.2 electron followed the gradient poorly.", "The remaining notes are on the crystal's structure and ground state.", "The crystal lies 14 meV per atom above another structure of this formula, one from the Materials Project in space group Fddd."]}, "run_times": {"this_property": ["r²SCAN single point with electric field gradients (14 atoms, 108 k-points): 10 s on 4 vCPUs (AMD EPYC).", "r²SCAN single point (14 atoms, 108 k-points): 15 s on 4 vCPUs (AMD EPYC).", "Together these used 1.7 vCPU-minutes."]}}